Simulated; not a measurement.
{"formula": "Ti4Pd4Au", "space_group": "I4/mmm", "property": "relaxed structure and formation energy", "method": {"name": "r²SCAN", "program": "dft", "known_error": "On alloys and other crystals with few anions or none in our tests, it missed measured formation enthalpies by 0.05 eV per atom and volumes by 1.5% on average. Its competing phases and elements may have used any of our builds. Put on one zero, their energies agreed within 0.13 meV per atom in nine of ten, but about one magnetic run in fifty ended in another state."}, "notes": ["A learned potential took the relaxation's first steps, and DFT finished it. No distortion of lower symmetry was looked for, except any that an order of spins or orbitals brings, so the crystal may be unstable against one.", "The values with spin–orbit coupling rest on a further run, with no atom moved and the spins started along c. All the others leave it out.", "The hull is built from a list of measured and predicted phases of these elements, in the same method. Most of those were relaxed by a learned potential and then loosely by DFT, which in a few left the potential's cell as it was.", "In our tests the cohesive energies of 22 transition metals missed by 0.4 eV per atom on average, and a compound carries its elements' errors in proportion.", "The states at the Fermi level are averaged over about 0.1 eV.", "The formation energy is relative to ω-Ti (lower in r²SCAN than its usual form), fcc Pd (ferromagnetic in r²SCAN, unlike the real metal; the moments lower that metal by about 10 meV per Pd atom) and fcc Au.", "Our list of phases has no other structure of this formula, so none was compared."], "caution": "Some of these results are doubtful; see the notes after them.", "values": {"formation_energy_eV_per_atom": -0.49, "energy_above_hull_meV_per_atom": 92, "cohesive_energy_eV_per_atom": 4.77, "band_gap_eV": 0.0, "states_at_fermi_level_per_eV_per_atom": 0.9, "unenhanced_sommerfeld_coefficient_mJ_per_K2_per_mol_of_atoms": 2.11, "density_g_per_cm3": 9.6, "volume_Å3_per_atom": 15.65, "magnetic_order": "ferromagnetic", "kind_of_order_is_decided_in_this_method": false, "net_moment_μB_per_formula_unit": 2.17, "formation_energy_with_spin_orbit_eV_per_atom": -0.495, "band_gap_with_spin_orbit_eV": 0.0, "states_at_fermi_level_with_spin_orbit_per_eV_per_atom": 0.9, "dimensions_of_bonding": 3, "is_polar": false, "nearest_neighbours_Å": {"Pd–Pd": 2.76, "Ti–Au": 2.77}, "neighbours": {"Ti": "1 Au at 2.77 Å, 6 Pd at 2.79 Å and 5 Ti (4 at 2.84 and 1 at 2.89 Å) [cuboctahedron]", "Pd": "4 Pd (2 at 2.76 and 2 at 2.86 Å), 6 Ti at 2.79 Å and 2 Au at 2.83 Å [cuboctahedron]", "Au": "4 Ti at 2.77 Å and 8 Pd at 2.83 Å [cuboctahedron]"}, "shortest_distances_of_other_pairs_Å": {"Au–Au": 3.96}, "lowest_mixture_of_other_formulas": [{"formula": "Ti2Pd3", "space_group": "Cmcm", "share_of_atoms": 0.432, "formation_energy_eV_per_atom": -0.616, "structure_is_from": "the Materials Project"}, {"formula": "Ti2Pd3Au", "space_group": "P4mm", "share_of_atoms": 0.37, "formation_energy_eV_per_atom": -0.646, "structure_is_by_analogy": true}, {"formula": "Ti3Au", "space_group": "Pm-3n", "share_of_atoms": 0.198, "formation_energy_eV_per_atom": -0.387, "structure_is_from": "the Materials Project"}], "energy_above_that_mixture_meV_per_atom": 92}, "structure": {"cell": {"a": 8.435, "c": 3.959}, "sites": [["Ti", "8i", 0.3289, 0, 0], ["Pd", "8h", 0.3305, 0.3305, 0], ["Au", "2a", 0, 0, 0]], "relaxed_in": "r²SCAN", "before_relaxation": {"source": "a calculated one from the Alexandria database", "space_group": "I4/mmm", "cell": {"a": 8.466, "c": 4.003}, "sites": [["Ti", "8i", 0.3301, 0, 0], ["Pd", "8h", 0.3294, 0.3294, 0], ["Au", "2a", 0, 0, 0]]}}, "notes_on_the_results": {"notes": ["Another state ties with parallel spins, which are shown by convention.", "The magnetic order is undecided, since the lowest states are too close to rank with confidence. DFT often gives a metal weak moments that the real one lacks, so this one's may not be real."]}, "run_times": {"relaxation_and_ground_state": ["The learned potential PET-MAD, first guess at the structure, which DFT may not use (9 atoms): 15 s on 4 vCPUs (AMD EPYC).", "r²SCAN single point, 7 runs (9 atoms): from 15 s (320 k-points, light settings) to 75 s (320 k-points, spin-polarised, light settings) on 4 vCPUs (Intel Xeon), summing to 4.0 min.", "r²SCAN single point, 6 runs (18 atoms, spin-polarised): from 11 s to 47 s (both of those: 160 k-points, light settings) on 16 vCPUs, summing to 2.3 min.", "r²SCAN relaxation, 2 runs (spin-polarised): 10 s (9 atoms, 320 k-points, 5 steps) and 1.7 min (18 atoms, 160 k-points, 6 steps) on 16 vCPUs.", "r²SCAN relaxation (9 atoms, 320 k-points, 5 steps): 32 s on 4 vCPUs (Intel Xeon).", "r²SCAN single point, 2 runs (9 atoms, 320 k-points, spin-polarised, light settings): 2.0 to 6.7 min each on 4 vCPUs (Intel Xeon).", "r²SCAN single point, 3 runs (18 atoms, spin-polarised, light settings): from 95 s to 2.3 min (both of those: 160 k-points) on 16 vCPUs, summing to 5.7 min.", "r²SCAN single point with band energies (9 atoms, 648 k-points, bands at 150 k-points, spin-polarised): 13 s on 16 vCPUs (AMD EPYC).", "r²SCAN single point with density of states (9 atoms, 192 k-points, 1,536-point k-mesh for the density of states, spin-polarised): 13 s on 16 vCPUs (Intel Xeon).", "r²SCAN+SOC single point with density of states (9 atoms, 192 k-points, 1,536-point k-mesh for the density of states): 33 s on 16 vCPUs (AMD EPYC).", "Together these used 3.8 vCPU-hours."]}}